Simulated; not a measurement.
{"what": "Modifying a surface, as before an etch: O replaced by 2 Br, on bare rutile TiO₂(110)", "coverage": "2 exchanges in the cell, which is 1.7 per nm², or 1/3 for each (1×1) cell of the unreconstructed face", "series": "The coverage changes, through 1, 2, 3, 4 and 6 in the cell.", "method": "Plane-wave PAW DFT in our DFT code, with a smooth cutoff centred on 570 eV, a Γ-centred 2×2 mesh, a dipole correction, and Gaussian smearing of 0.02 eV, extrapolated to zero. Slabs and gases were relaxed in r²SCAN+rVV10. RPBE, rev-vdW-DF2 and HSE06 are single points on the r²SCAN+rVV10 structures and lattice, and of those only rev-vdW-DF2 has dispersion. The cell keeps the untreated lattice, so a modified layer can be strained. Energies have no zero-point, thermal or spin–orbit terms, and none is a barrier. Each slab's energy had a search for lower electronic states, spin-polarised ones included (a lighter one in HSE06). Each gas is the lowest of a few shapes, in each functional's own lowest spin, which needn't be the measured ground state.", "starting_surface": "Ti₃₆H₁₂O₇₈, over 114.8 Å². The slab was cut from the bulk crystal, with 3 trilayers, of which the lowest is held. Its back has split water, which stands in for the crystal below. Binding on this face swings with the number of layers. On the bare slab, split water is bound about 0.1 eV (8%) more strongly than the mean for six and seven layers, and NH₃ within 2% of it. The slab's highest filled level lies in its lower half, about 0.3 eV inside the upper half's gap.", "search": "Basin hopping with short anneals, on the learned potentials PET-MAD-XS and PET-MAD-S (1.6), which have no spin, tried 6,406 structures, with the added atoms on the surface, in its bonds and beneath it. From the lowest, 200 more were tried on another learned potential. The lowest structures at a lower coverage (repeated at other sites) and with other added elements were also tried here, first on a learned potential. The surface's own atoms could move, but none was added or lost beyond the exchange, which fixes only the net composition. A structure didn't count if a molecule had come off, if two like added atoms had bonded, if one lay among the held atoms, or if it stood over 6 Å above the starting top. DFT calculated 20 of them and relaxed 15, with PET-MAD-S choosing the optimiser's steps. The lowest in this cell needn't be the real surface's form, nor one that it can reach.", "known_errors": "This surface's values haven't been checked against measurements. On elemental metals, r²SCAN+rVV10 overbound 14 measured adatoms by a mean 12% of their bonds (0.41 eV), and RPBE erred by 5%. Against nine measured enthalpies of reactions among main-group gases, the bare electronic energies were off by a mean 2% (0.16 eV) in r²SCAN+rVV10, 8% in RPBE, 5% in rev-vdW-DF2 and 2% in HSE06. Against four of tungsten's fluorides, which also lack spin–orbit coupling, r²SCAN+rVV10 overbound by a mean 7% (0.9 eV). Removal energies haven't been checked against measurements, and aren't etch rates. They can jump by several eV between coverages, with how well the hole heals. Of about 1,600 whose remaining atoms another calculation also reached, a fifth were over 10% lower with the rest in its lowest known form. RPBE's removal energies can be far below the others'. In one test each on Si, TiN and HfO₂, relaxing the slabs in RPBE at its own volume raised them by 1, 5 and 19% (up to 0.65 eV), which closed under a fifth of that difference. A second search, twice as hard and from another seed, ended over 0.05 eV a cell above or below the first in 3 of 78 plain overlayers, and in 33 of 76 rebuilt layers. Those 33 differed by a median 3% of the mean reaction energy (0.04 eV), and four by over 10%. On the same structures and one k-point, VASP differed from our DFT code by a mean 0.7% in both 173 reaction energies (0.01 eV) and 100 removal energies (0.03 eV). Lower structures can still have been missed. A rebuilt layer's shift of levels depends on the structure that its search ended in, which all the methods share. In 76 such layers a second search moved it by a mean 22% (0.24 eV) in r²SCAN+rVV10, and by up to 2 eV, with a change of sign. It moved 78 plain overlayers' shifts by a mean 4%, and seven of those by 0.05 to 0.5 eV.", "lowest_structure_in_r²SCAN+rVV10": "Back bonds broken in the cell, besides those of the atoms that were exchanged: 2. Added atoms that lie beneath a neighbour: 0.", "reaction_energies_eV (negative is downhill)": [{"reaction": "O(surface) + 2 HBr(g) → 2 Br(surface) + H₂O(g)", "mean_from_the_starting_surface": {"r²SCAN+rVV10": -1.27, "RPBE": -0.38, "rev-vdW-DF2": -1.08, "HSE06": -0.86}, "methods_on_its_sign": "they agree", "mean_from_1_to_2_in_the_cell": {"r²SCAN+rVV10": -1.18, "RPBE": -0.26, "rev-vdW-DF2": -1.0, "HSE06": -0.75}}, {"reaction": "O(surface) + Br₂(g) → 2 Br(surface) + 1/2 O₂(g)", "mean_from_the_starting_surface": {"r²SCAN+rVV10": 0.17, "RPBE": 1.03, "rev-vdW-DF2": 0.46, "HSE06": 0.66}, "methods_on_its_sign": "they agree"}], "taking_off_an_atom": {"about": "The energy to take one atom of the surface into the gas, alone or with ligands from within 5 Å. PET-MAD-S ranked up to 12 unlike atoms that have enough within that reach, mostly with only their own and the nearest others, and DFT relaxed what the easiest of those left behind. That had no further search, so each value is an upper bound on its reaction's energy in this cell. A lone atom was taken from a modified site. Bonds and moves are net changes, since a like atom can drop into the hole. Only these products were tried.", "from_this_surface": [{"leaves_as": "TiBr₄(g)", "its_unpaired_electrons_in_r²SCAN+rVV10": 0, "energy_eV": {"r²SCAN+rVV10": 4.12, "RPBE": 0.62, "rev-vdW-DF2": 3.33, "HSE06": 2.65}, "methods_on_the_sign": "they agree", "bonds_cut": {"Ti–O": 6, "Ti–Br": 6}, "net_bonds_gained_by_the_rest": {"Ti–O": 2}, "its_ligands": "It had none of its 4 ligands, and took 4 from other atoms.", "atoms_tried": 1, "largest_move_of_the_rest_Å": 2.92}]}, "the_modified_layer": {"about": "All in r²SCAN+rVV10, as means over each group. For the surface's own atoms, two numbers are the values before and after the modification. Bonds are judged by distance. A back bond joins two of the starting surface's atoms, other than H and terminal groups, and counts as broken once it's 25% longer or another atom has gone into it. ICOHP (more negative for a stronger covalent bond, and not a bond energy) and the bond order ICOBI come from our DFT code's own, still provisional projection, and compare only between bonds of the same elements. Bader's charges are left out where their basins are in doubt. Löwdin's depend on the projection, and show only trends.", "added_atoms": [{"atoms": "2 Br, bonded to 1 Ti", "height_over_those_Å": 2.36, "Bader_charge_e": -0.45, "Löwdin_charge_e": -0.21, "Br–Ti": {"length_Å": 2.362, "ICOHP_eV": -4.52, "ICOBI": 1.11}}, {"atoms": "2 Br, bonded to 2 Ti", "height_over_those_Å": 2.04, "Bader_charge_e": -0.55, "Löwdin_charge_e": -0.27, "Br–Ti": {"length_Å": 2.594, "ICOHP_eV": -2.53, "ICOBI": 0.48}}], "lowest_and_highest_added_atom_over_the_starting_top_Å": [0.81, 1.39], "mean_distance_to_the_nearest_like_added_atom_Å": {"Br": 4.37}, "the_surface's_atoms": [{"atoms": "6 Ti, bonded to 1 Br of the added atoms", "rise_Å": 0.04, "Bader_charge_e": [2.33, 2.29], "change_of_Löwdin_charge_e": -0.08, "back_bonds_an_atom": {"before": 5.7, "kept": 4.7, "broken": 0.3, "lost_in_the_exchange": 0.7}, "kept_back_bonds": {"to": "O", "length_Å": [1.991, 1.953], "ICOHP_eV": [-3.94, -4.31], "ICOBI": [0.577, 0.648]}}], "broken_back_bonds_in_the_cell": 2}, "levels_eV": {"about": "The edges are the highest filled and lowest empty levels on the mesh, from the vacuum over the top face. The whole slab's are often states of its untreated back, so the upper half's take only levels with a third or more of their weight above about the starting slab's middle, and can jump by 1 eV or more as a level crosses that share. They are a thin slab's, which may be surface states, and aren't the bulk's ionisation energy or electron affinity.", "edges": {"r²SCAN+rVV10": {"before": {"whole_slab": [-7.53, -5.29], "upper_half": [-7.93, -5.29]}, "after": {"whole_slab": [-7.96, -5.83], "upper_half": [-7.96, -5.77]}}, "HSE06": {"before": {"whole_slab": [-8.27, -4.87], "upper_half": [-8.65, -4.87]}, "after": {"whole_slab": [-8.46, -5.42], "upper_half": [-8.46, -5.36]}}}, "rise_of_the_vacuum_level_over_the_held_atoms'_potential": {"r²SCAN+rVV10": 0.6, "RPBE": 0.62, "rev-vdW-DF2": 0.5, "HSE06": 0.61}}, "other_structures": {"others_that_r²SCAN+rVV10_relaxed_to_within_0.01_to_0.2_eV_a_cell": 4, "some_with_other_sites_or_bonds (which needn't be the next lowest)": [{"r²SCAN+rVV10_energy_above_this_one_eV_a_cell": 0.19, "added_atoms": "2 Br bonded to 1 Ti; 2 Br bonded to 2 Ti. Broken bonds of the surface's own: 0."}]}, "structure": {"about": "Relaxed in r²SCAN+rVV10, in Cartesian Å, and without its 84 deepest atoms.", "cell": [[10.972, 0.0, 0.0], [3.312, 10.46, 0.0], [0.0, 0.0, 30.0]], "added": ["Br 9.51 6.93 13.47", "Br 2.37 1.70 13.47", "Br 5.26 7.85 12.89", "Br 9.09 2.62 12.89"], "others": ["O 2.85 6.08 12.04", "O 6.68 0.85 12.04", "O 11.46 4.35 12.02", "O 7.63 9.58 12.02", "Ti 9.54 6.96 11.11", "Ti 2.40 1.73 11.11", "Ti 1.67 5.22 10.97", "Ti 8.82 10.45 10.97", "O 5.24 5.35 10.92", "O 9.07 0.12 10.92", "O 6.70 3.35 10.91", "O 2.87 8.58 10.91", "O 2.88 3.61 10.89", "O 10.02 8.84 10.89", "O 4.34 1.62 10.89", "O 11.48 6.85 10.89", "O 11.42 1.85 10.87", "O 7.59 7.08 10.87", "Ti 3.95 6.89 10.87", "Ti 7.78 1.66 10.87", "O 5.24 10.30 10.87", "O 9.07 5.07 10.87", "Ti 10.37 3.55 10.83", "Ti 6.54 8.78 10.83", "Ti 4.77 3.47 10.59", "Ti 11.91 8.70 10.59", "Ti 3.33 10.45 10.59", "Ti 7.16 5.22 10.59", "O 9.07 2.59 9.58", "O 5.24 7.82 9.58", "O 2.88 6.10 9.51", "O 6.71 0.87 9.51", "O 11.46 4.35 9.50", "O 7.63 9.58 9.50", "O 2.40 1.74 8.83", "O 9.54 6.97 8.83", "O 3.31 10.44 8.81", "O 7.14 5.21 8.81", "O 4.79 3.49 8.81", "O 11.93 8.72 8.81"]}, "beyond_DFT": {"method": "The RPA is exact exchange and the random-phase approximation's correlation on PBEsol's orbitals, in our DFT code, as single points without spin on the r²SCAN+rVV10 structures, and rSE adds renormalised single excitations. The slabs have one shifted k-point, or 2×2 where that needed a large correction, and 10 Å or more of vacuum, and the response a cutoff of 200 eV, with our DFT code's own corrections for the mesh and that cutoff. A 2×2 mesh moved three such energies by at most 2%, and six with large corrections by 1 to 22% (about 0.02 eV at most). 400 eV moved three on Si(100) by about 1%. These values haven't been checked against measurements.", "k_mesh": "1×1", "reaction": "O(surface) + 2 HBr(g) → 2 Br(surface) + H₂O(g)", "mean_from_the_starting_surface_eV": {"RPA": -1.12, "RPA+rSE": -1.46}, "doubts": ["rSE may overbind on a metal with an empty d shell: against 13 measured adsorptions on TiO₂ it did so by a mean 29% (0.23 eV), where the plain RPA erred by 8%."]}, "run_times": ["r²SCAN+rVV10 relaxation of the starting surface in our DFT code, with other functionals' single points (126 atoms): 2,396 s on 16 vCPUs (Intel Xeon).", "r²SCAN+rVV10 relaxations of a gas in our DFT code, with other functionals' single points, 5 runs (2 to 5 atoms): 143 to 800 s each on 8 vCPUs (AMD EPYC).", "relaxations with the treatment undone, on the learned potential PET-MAD-S (1.6): 168 s on 16 vCPUs (Intel Xeon).", "HSE06 single points in our DFT code, from r²SCAN+rVV10's states, 2 runs (123 to 126 atoms): 1,237 to 1,838 s each on 32 vCPUs (Intel Xeon).", "basin hopping on the learned potentials PET-MAD-XS and PET-MAD-S (1.6), 2 runs (128 atoms): 1,828 to 1,943 s each on 16 vCPUs (AMD EPYC).", "random changes to structures, with no calculation: 10 s on 4 vCPUs (Intel Xeon).", "relaxations with a learned potential, and not DFT, 3 runs (128 atoms): 2 to 33 s each on one shared H100.", "r²SCAN+rVV10 relaxations of a coverage's candidates in our DFT code, with other functionals' single points (128 atoms): 4,075 s on 16 vCPUs (Intel Xeon).", "r²SCAN+rVV10 relaxations of the surfaces that products leave behind, in our DFT code, with other functionals' single points (123 atoms): 1,983 s on 16 vCPUs (Intel Xeon).", "the RPA on PBEsol's orbitals, in our DFT code, 3 runs (3 to 128 atoms): 14 to 51 s each on one H100.", "the RPA on PBEsol's orbitals, in our DFT code (2 atoms): 13 s on one H200."]}